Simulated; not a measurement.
{"formula": "LiMnPO4", "space_group": "Pnma", "property": "the electronic and static permittivities, Born charges and optical vibrations at Γ", "method": {"name": "the dielectric response, starting from the crystal as relaxed in revPBE", "program": "our DFT code", "run_in": "revPBE", "as_run": ["Our DFT code calculated the response to a field and the vibrations at Γ by perturbation theory in revPBE, for the relaxed crystal, in its magnetic order."], "by_quantity": ["birefringence: revPBE, of the electrons alone, at long wavelengths; in size", "refractive index: revPBE, of the electrons alone, at long wavelengths"], "in_general": "Perturbation theory gives the electronic permittivity and, except in most magnets, the Born charges. Where it can't take the ground state's functional, another stands in. Harmonic vibrations give the ions' part. Against measurements, r²SCAN's electronic permittivity was typically 5% off (HSE06's 2%), at worst 31% high or 66% low, and the top frequency 3%. Across 120 crystals, r²SCAN's static permittivity was typically 4% off below 20, and 21% above. Our DFT code gives the electrons' response and force constants. A repeat uses VASP. Our own scripts take slopes where runs give only forces or Berry phases, impose symmetry and sum rules, find the modes, and apply Gonze and Lee's formulas."}, "notes": ["Our DFT code calculated the response to a field and the vibrations at Γ by perturbation theory in revPBE, for the relaxed crystal, in its magnetic order."], "values": {"electronic_permittivity": 3.18, "static_permittivity": 14.6, "refractive_index": 1.782, "birefringence": 0.04, "lowest_optical_vibration_at_Γ_in_cm⁻¹": 65, "highest_vibration_at_Γ_without_the_longitudinal_shift_in_cm⁻¹": 1063, "highest_vibration_at_Γ_with_the_longitudinal_shift_in_cm⁻¹": 1098}, "structure": {"cell": {"a": 10.658, "b": 6.22, "c": 4.836}, "sites": [["Li", "4a", 0, 0, 0], ["Mn", "4c", 0.2171, 0.25, 0.4756], ["P", "4c", 0.4065, 0.25, 0.9119], ["O", "4c", 0.0428, 0.25, 0.7088], ["O", "4c", 0.4023, 0.25, 0.2309], ["O", "8d", 0.1623, 0.5498, 0.2797]], "relaxed_in": "revPBE", "starting_structure": "a measured one from the Crystallography Open Database"}, "notes_on_the_results": {"notes": ["Electronic permittivity ε∞, with the ions held: 3.20 along a, 3.23 along b and 3.09 along c, with a mean of 3.18. Well below the gap and above the vibrations, the mean gives a refractive index of 1.782, and the birefringence is 0.040.", "Born charges in e, as means over directions: Li +1.14 (principal values +0.84, +1.19 and +1.40), Mn +2.52 (principal values +2.19, +2.66 and +2.70), P +3.30, O1 −1.73 (principal values −2.60, −1.37 and −1.23), O2 −1.66 (principal values −2.49, −1.34 and −1.15), O3 −1.78 (principal values −2.51, −1.70 and −1.14).", "Static permittivity, with the ions free and the cell held: 14.0 along a, 19.0 along b and 10.6 along c, with a mean of 14.6. Of the 11.4 that the ions add to the mean, 3.40 comes from the vibration at 71 cm⁻¹ (kinetic energy 83% Li and 14% O), 2.02 from that at 188 cm⁻¹ (36% Mn, 30% Li and 26% O) and 1.18 from that at 186 cm⁻¹ (56% O, 26% Li and 15% Mn). The polar vibrations' mean frequency, weighted by what each adds and taken over inverse squares, is 111 cm⁻¹.", "Optical vibrations at Γ, without the longitudinal shift, run from 65 to 1063 cm⁻¹, and number 81. The lowest one's kinetic energy is 58% Li and 26% O, and the highest one's 55% O and 43% P. With the field that a long polar wave brings, the highest frequency in any direction is 1098 cm⁻¹."]}, "run_times": {"this_calculation": ["Our DFT code, revPBE DFPT Γ-point phonons, permittivity and Born charges with their ground state (28 atoms, 48 k-points, 192-point k-mesh for the field's response in a reduced basis, spin-polarised): 9.0 min on 16 vCPUs (AMD EPYC)."]}}